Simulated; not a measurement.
{"formula": "Co7(HPO4)4(PO4)2", "space_group": "P-1", "property": "Bader charges", "method": {"name": "r²SCAN+U (U = 2.3 eV on Co), with Bader's analysis of the density", "program": "our DFT code", "known_error": "In our tests on over 100 crystals, our DFT code's and VASP's mean charges of an element differed by 0.01 e in the median, and by about 0.3 e at most, in perchlorates, where our DFT code's match a calculation with all the electrons."}, "notes": ["Sites are numbered by element in the order of the structure's list, and are given only where an element's atoms differ by 0.05 e or more.", "A Bader charge is not an oxidation state: in a salt it's usually smaller, and in an alloy it also counts how the atoms share the space.", "Our own script averages the atoms' charges, and gives any maximum of the density on a bond between two like atoms of a non-metal or metalloid to those atoms.", "The remaining notes are on the crystal's structure and ground state.", "In our tests on oxides, the gap in r²SCAN with a U missed measured ones by 0.5 eV on average, and was about as often too wide as too narrow.", "r²SCAN+U can choose the wrong magnetic order, or give one to a crystal that really has none."], "structure": {"cell": {"a": 6.472, "b": 7.876, "c": 9.513, "alpha": 104.54, "beta": 109.31, "gamma": 101.13}, "sites": [["Co", "1a", 0, 0, 0], ["Co", "2i", 0.0522, 0.7128, 0.5136], ["Co", "2i", 0.2881, 0.8135, 0.2862], ["Co", "2i", 0.3867, 0.4594, 0.1098], ["H", "2i", 0.1789, 0.8742, 0.8089], ["H", "2i", 0.371, 0.4201, 0.5619], ["P", "2i", 0.0843, 0.5799, 0.827], ["P", "2i", 0.2262, 0.1445, 0.7794], ["P", "2i", 0.4115, 0.2316, 0.3722], ["O", "2i", 0.0158, 0.1701, 0.6635], ["O", "2i", 0.0522, 0.5435, 0.653], ["O", "2i", 0.1075, 0.7835, 0.9038], ["O", "2i", 0.1264, 0.543, 0.1658], ["O", "2i", 0.207, 0.9323, 0.727], ["O", "2i", 0.2249, 0.1868, 0.9466], ["O", "2i", 0.2585, 0.0509, 0.2388], ["O", "2i", 0.274, 0.2961, 0.4768], ["O", "2i", 0.3025, 0.5355, 0.9119], ["O", "2i", 0.3794, 0.7966, 0.5109], ["O", "2i", 0.4492, 0.2435, 0.7732], ["O", "2i", 0.4795, 0.3855, 0.3121]], "relaxed_in": "r²SCAN+U (U = 2.3 eV on Co)", "starting_structure": "a measured one from the Crystallography Open Database"}, "values": {"mean_charges_e": {"Co": 1.49, "H": 0.66, "P": 3.88, "O": -1.52}, "charges_of_unlike_sites_e": {"O1": -1.53, "O2": -1.52, "O3": -1.52, "O4": -1.52, "O5": -1.48, "O6": -1.52, "O7": -1.52, "O8": -1.47, "O9": -1.53, "O10": -1.53, "O11": -1.52, "O12": -1.53}, "mean_basin_volumes_Å3": {"Co": 9.7, "H": 1.2, "P": 2.8, "O": 13.8}}, "ground_state": {"method": "r²SCAN+U", "program": "our DFT code", "energy_above_hull_meV_per_atom": 0, "magnetic_order": "antiferromagnetic"}, "run_times": {"this_property": ["Our DFT code, r²SCAN+U single point with Bader charges (82 atoms, 48 k-points, spin-polarised): 9.6 min on 16 vCPUs (AMD EPYC)."]}}